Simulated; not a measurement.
{"formula": "Zn2SnSiAs4", "space_group": "I-4", "property": "point defect", "of": {"defect": "Ni on Sn's site"}, "method": {"name": "HSE06 supercell at one k-point, with the atoms held where r²SCAN left them after a search in PBEsol, and corrected for its size", "program": "VASP 6.6.1, with our DFT code for the band gap and the permittivities, and pydefect 0.10.1 for the correction", "known_error": "Twelve levels of V to Ni in five semiconductors, none an oxide or halide, lay 0.2 eV too near the valence band on average and up to 0.75."}, "notes": ["Charges from +2 to −4 were calculated, in a supercell of 48 atoms whose images lie 10.7 Å apart. There, at one mean-value k-point, away from Γ, VASP relaxed 33 defect structures with PBEsol, and then, with r²SCAN, the best at each charge that the defect held. A relaxation stops, often at its first step in the second functional, once it is predicted to gain under 4 meV more in the first or 8 meV in the second, and that gain is counted. One that runs out of steps may have up to 50 meV left. The size correction (after Kumagai and Oba) uses a static permittivity of 14.0 to 14.2 by axis.", "Where Ni has a partly filled d or f shell, its levels are less sure, since its structures and spins come from semilocal functionals, and a hybrid too can misplace such a shell.", "Only the nearest neighbours are listed, so longer bonds may be left out."], "caution": "Some of these results are doubtful; see the notes after them.", "structure": {"cell": {"a": 5.733, "c": 11.356}, "sites": [["Zn", "2a", 0, 0, 0], ["Zn", "2c", 0, 0.5, 0.25], ["Sn", "2b", 0, 0, 0.5], ["Si", "2d", 0, 0.5, 0.75], ["As", "8g", 0.2297, 0.2454, 0.8672]], "relaxed_in": "r²SCAN", "starting_structure": "a calculated one from the Open Quantum Materials Database"}, "values": {"host_band_gap_eV": 1.36, "stable_charges": [0, -1, -2], "transition_levels": [{"charges": "0/-1", "above_valence_band_eV": null, "below_conduction_band_eV": null}, {"charges": "-1/-2", "above_valence_band_eV": 0.73, "below_conduction_band_eV": 0.64}]}, "ground_state": {"method": "r²SCAN", "program": "our DFT code", "energy_above_hull_meV_per_atom": 7, "magnetic_order": "none"}, "notes_on_the_results": {"notes": ["VASP then ran HSE06 on six of the defect's structures and on the perfect cell, with the atoms held. Those are the states that were stable in r²SCAN or might become so, with any other spin that lay lowest in PBEsol but that neither of the two could hold, and the hybrid hasn't tested any other charge. The valence-band top is the perfect cell's highest level, moved by r²SCAN's step from its k-point to the true top, and the gap of 1.4 eV is HSE06's by our DFT code. These values leave out spin–orbit coupling, which narrows the ground state's gap by 0.10 eV.", "A carrier is widely spread in the hybrid. In so small a cell its exchange with itself and the size correction then make its level too deep, so that isn't settled. In our tests such acceptors came out 0.15 to 0.35 eV deeper than measured.", "As the Fermi level rises through the gap, the defect's charge goes from 0 to −1, then −2. (0/−1) isn't settled, and came out 0.31 eV above the valence-band top and 1.05 eV below the conduction-band bottom. (−1/−2) lies 0.73 eV above the valence-band top and 0.64 eV below the conduction-band bottom. No positive state was found to be stable in the gap (though the crossing (+1/0) lies only 0.11 eV inside the valence band).", "Counting from the valence-band top, the study from r²SCAN's energies, in the same gap, has (+2/+1) at 0.02 eV; (+1/0) at 0.05 eV; (0/−1) at 0.28 eV; (−1/−2) at 0.94 eV. Not all of that study's levels are settled.", "At a charge of −2, with two unpaired electrons and 80% of the atoms' spin on one Ni, it has 4 As at 2.34 to 2.38 Å, where Sn had 4 As at 2.61 Å. At a charge of −1, with three unpaired electrons and 61% of the atoms' spin on one Ni, it has 4 As at 2.36 Å, where Sn had 4 As at 2.61 Å. At a charge of 0, with two unpaired electrons and 71% of the atoms' spin on one Ni, it has 4 As at 2.34 Å, where Sn had 4 As at 2.61 Å.", "At a charge of 0 a carrier has a wide orbital, which in so small a cell gains up to 0.12 eV too much by exchange with itself, so it may be bound that much less.", "In r²SCAN another spin lay about as low at a charge of 0 and −1. The hybrid may not have been run with that spin, so such a charge may be more stable than it seems here.", "The remaining notes are on the crystal's structure and ground state.", "At its size, the gap in r²SCAN is typically 20 to 40% too narrow, by our tests, and can be under half the real one."]}, "run_times": {"this_property": ["Our DFT code, r²SCAN single point (8 atoms, 4×4×4 k-mesh): 9 s on 4 vCPUs (AMD EPYC).", "Our DFT code, HSE06 single point with band energies (8 atoms, 75 k-points, bands at 3 k-points): 60 s on 16 vCPUs (AMD EPYC).", "Our DFT code, r²SCAN single point with band energies (8 atoms, 5×5×5 k-mesh, bands at 4 k-points): 12 s on 4 vCPUs (AMD EPYC).", "Our DFT code, r²SCAN DFPT Γ-point phonons, permittivity and Born charges with their ground state (8 atoms, 128 k-points, further k-points of its own for the field's response): 63 s on 16 vCPUs (AMD EPYC).", "pydefect, finite-size charge corrections, 41 runs: 2 to 3 s each on 4 vCPUs, summing to 86 s.", "Its runs, timed or not, include those on the perfect crystal, and the semilocal search for the defect's structures."]}}